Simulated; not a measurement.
{"formula": "Ge", "crystal": "Ge", "space_group": "Fd-3m", "property": "how much a point defect lowers the lattice thermal conductivity", "of": {"defect": "Ba on Ge's site", "site": "8a (0.125, 0.125, 0.125)", "charge": 0, "unpaired_electrons": 0, "masses_amu": {"Ba": 137.3, "Ge": 72.6}, "1e20_per_cm3_as_percent_of_the_atoms": 0.23}, "method": {"programs": "VASP 6.6.1, with our own scripts for the relaxations and force constants", "steps": ["The defect's spin and starting structure were taken from a separate search of ours in VASP, among several structures. By that search's energies in r²SCAN, set against HSE06's band edges, this is its stable charge for Fermi levels from 0 to 0.36 eV above the valence-band top, in a gap of 0.76 eV.", "The aim was to relax it in r²SCAN in supercells of 64 and 216 sites, and in HSE06 and PBEsol in 64, and to take its force constants from moving the nearby atoms by ±0.02 Å, for its scattering of phonons. The runs have a cutoff of 420 eV and one k-point, away from Γ, but for r²SCAN's relaxation in the small supercell, which has 4 symmetric ones."], "sites_in_the_supercells": {"small": 64, "large": 216}}, "no_result": "Its force constants in r²SCAN, in the small supercell, leave one distortion unstable, but relaxing along that gained under 1 meV. So either its well is too flat for these force constants to resolve, or the single k-point has softened it, and no harmonic scattering rates can be given.", "structure": {"host": {"cell_in_Å": {"r²SCAN": {"a": 5.68}, "HSE06": {"a": 5.675}, "PBEsol": {"a": 5.701}}, "sites_in_r²SCAN": [["Ge", "8a", 0.125, 0.125, 0.125]], "origin_choice": 2, "starting_structure": "a measured one from the Crystallography Open Database"}}, "run_times": ["r²SCAN relaxation in VASP, 2 runs (64 atoms): 583 to 981 s each on 32 vCPUs (AMD EPYC, Intel Xeon).", "r²SCAN relaxation in VASP, 2 runs (64 atoms): 74 to 89 s each on 16 vCPUs (AMD EPYC).", "r²SCAN force constants in VASP, 2 runs (64 atoms): 1,766 to 3,004 s each on 16 vCPUs (Intel Xeon).", "the change in the force constants, and the supercell's stability, 2 runs: 1 to 2 s each on 4 vCPUs (AMD EPYC)."]}